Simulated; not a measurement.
{"formula": "Ga0.378In0.622Sb", "space_group": "F-43m", "property": "random alloy", "of": {"alloy": "Ga1-xInxSb", "x": 0.622}, "method": {"name": "r²SCAN+rVV10 on a special quasirandom cell of 90 atoms, at 0 K and without the entropy of mixing; the gap is HSE06's without spin–orbit coupling, self-consistent on one k-point, plus what a dense mesh adds in the end members, and with degenerate band edges averaged", "program": "The DFT code, and icet 4.0 for the arrangement", "known_error": "In our tests on 14 alloys of tetrahedral semiconductors, the gap (with spin–orbit coupling, where that was calculated) was on average 0.2 eV narrower than the measured one (mostly at low temperature); outside the nitrides the bowing was on average 0.1 eV off, and usually too small; and six alloys' interaction parameters lay on average 0.03 eV from those fitted to phase diagrams, usually above."}, "notes": ["The gap with spin–orbit coupling is HSE06's, less the 0.23 eV that the coupling takes from the end members' gaps in r²SCAN+rVV10, in proportion.", "The distances are means over each shared site's 4 nearest atoms.", "The formation energy is relative to α-Ga, fcc In and rhombohedral Sb.", "Our list of phases has no other structure of this formula, so none was compared."], "structure": {"cell": {"a": 6.363}, "sites": [[{"Ga": 0.378, "In": 0.622}, "4a", 0, 0, 0], ["Sb", "4c", 0.25, 0.25, 0.25]], "relaxed_in": "r²SCAN+rVV10", "starting_structure": "one between the relaxed GaSb and InSb, both begun in the structure of GaSb, which is a calculated one from the Materials Project"}, "values": {"band_gap_eV": 0.46, "band_gap_with_spin_orbit_eV": 0.23, "gap_type": "direct", "valence_top_at": "Γ", "conduction_bottom_at": "Γ", "bowing_at_this_x_eV": 0.43, "end_members_gaps_in_this_structure_eV": {"GaSb": 0.87, "InSb": 0.37}, "mixing_energy_meV_per_atom": 12.2, "interaction_parameter_eV_per_shared_site": 0.104, "formation_energy_eV_per_atom": -0.191, "density_g_per_cm3": 5.66, "volume_Å3_per_atom": 32.2, "volume_above_vegards_law_percent": -0.1, "mean_nearest_neighbour_distances_Å": {"Ga–Sb": 2.67, "In–Sb": 2.81}}, "ground_state": {"method": "r²SCAN+rVV10", "program": "dft", "energy_above_hull_meV_per_atom": 12}, "notes_on_the_results": {"notes": ["The structure is the supercell's average, in GaSb's symmetry, and the atoms lie up to 0.22 Å from its sites. A learned potential took the relaxation's first steps, and DFT finished it."]}, "run_times": {"this_property": ["r²SCAN+rVV10 single point, 9 runs (2 atoms): from 2 s (6×6×6 k-mesh) to 9 s (360 k-points) on 4 vCPUs, summing to 43 s.", "r²SCAN+rVV10 relaxation, 2 runs (2 atoms, 4 steps): 8 s (7×7×7 k-mesh) and 13 s (11×11×11 k-mesh) on 4 vCPUs.", "r²SCAN+rVV10 relaxation (90 atoms, 2×2×2 k-mesh, 4 steps): 17 min on 16 vCPUs (AMD EPYC).", "r²SCAN+rVV10 single point with band energies, 7 runs (2 atoms): from 2 s (7×7×7 k-mesh, bands at 2 k-points) to 14 s (7×7×7 k-mesh, bands at 83 k-points) on 4 vCPUs, summing to 34 s.", "r²SCAN+rVV10 single point with band energies (90 atoms, 1 k-point, bands at 5 k-points): 9.1 min on 16 vCPUs (Intel Xeon).", "r²SCAN+rVV10+SOC single point with band energies, 4 runs (2 atoms): from 7 s (6×6×6 k-mesh, bands at 8 k-points) to 12 s (45 k-points, bands at 4 k-points) on 4 vCPUs, summing to 40 s.", "The learned potential PET-MAD, first guess at the structure, which DFT may not use (2 atoms): 13 s on 4 vCPUs (AMD EPYC).", "The learned potential PET-MAD, relaxations of the shaken end members, with the choice of their supercell (90 atoms): 48 s on 4 vCPUs (AMD EPYC).", "HSE06 single point with band energies, 4 runs (2 atoms, bands at 4 k-points): from 10 s (6×6×6 k-mesh) to 22 s (7×7×7 k-mesh) on 16 vCPUs (AMD EPYC), summing to 58 s.", "icet and the learned potential PET-MAD, search for a special quasirandom structure, and its relaxation to start DFT from (90 atoms): 43 s on 4 vCPUs (AMD EPYC).", "HSE06 single point with unfolded bands (90 atoms, 1 k-point, bands at 2 k-points): 54 min on 32 vCPUs (Intel Xeon).", "Together these used 36 vCPU-hours.", "Of these, the runs added for a random alloy's supercell used 36 vCPU-hours.", "Its runs, timed or not, include those on its pure end members."]}}